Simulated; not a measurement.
{"property": "capture of carriers at a defect's level", "host": "monoclinic HfO₂", "formula": "HfO2", "space_group": "P2_1/c", "defect": "C on a site of O next to a vacancy of O", "symbol": "C_O–v_O", "level": "(-1/-2)", "lies_on": "site 1 of O's 2 kinds (4 Hf at a mean 2.20 Å in the crystal) and site 2 of O's 2 kinds (3 Hf at a mean 2.08 Å in the crystal)", "method": "Every value is calculated by DFT, and not measured, in our plane-wave PAW DFT code. Each is under its method's name: the screened hybrid HSE06; DD-r²SCAN, which is r²SCAN with a share of 1/ε∞ = 0.22 of unscreened exact exchange; the middle-range hybrid HISS; or plain r²SCAN, whose gap is too narrow. The cell has 144 sites, on r²SCAN's lattice, with one mean-value k-point and smooth cutoffs centred on 510 eV (HSE06 and HISS) and 540 eV (DD-r²SCAN and r²SCAN). Each charge's start came from a search of many sites, shapes and spins in r²SCAN and HSE06, on an earlier build. HSE06 relaxed those starts. To find two states that a downhill path joins, one charge's structure is then given the other charge and relaxed. Each method relaxed both states at those spins, and followed each along the line through the minima, with closed shells kept unpolarised. Lower electronic states were searched for at both minima's structures, and not at the other points. The points take a looser SCF tolerance than the default, which moved a test's energy by under 0.2 meV. Where the carrier leaves its orbital on the defect, the difference of the two curves is extended as a straight line. Levels have Kumagai and Oba's correction (Phys. Rev. B 89, 195205), and count from that method's own band edges. The ions beyond the cell are added, as a second vibration that a point charge displaces, to the relaxation energies, Huang–Rhys factors, light, barriers and cross-sections. Cross-sections follow Alkauskas, Yan and Van de Walle (Phys. Rev. B 90, 075202), on each method's anharmonic curves. All take HSE06's electron–phonon coupling with the bands within 26 meV of the edge, uncorrected for the cell's charge, and a point charge's Sommerfeld factor at HSE06's harmonic mean mass. That analysis is by our own code. There is no spin–orbit coupling, dispersion term, vibrational entropy or narrowing of the gap by vibrations.", "lab_check": {"result": "This kind missed most of the marks that were set before it was compared with measurements. Only its levels passed. The figures are HSE06's, mostly for Si, Ge and GaN, and no gate oxide or silicon nitride was checked.", "levels": "Passed in HSE06 and DD-r²SCAN, and missed in the other two. 55 of 57 were found, and missed by 0.13 eV on average (10% of the gap), and by up to 0.67. DD-r²SCAN's missed by 0.13, HISS's by 0.18 and r²SCAN's by 0.28. Differences within a host missed by 0.14 eV, which is 90% of their mean size, though those over 0.2 eV had the right sign in 93% of pairs. The only three in oxides (Ga₂O₃ and ZnO) were all about 0.4 eV too shallow (34 to 71% of their depth). HSE06's gaps of GaN and AlN are 8% too narrow, and the other hybrids' 5 to 16% too wide. Oxides' gaps may be further off.", "relaxation_energies": "Missed. 20 were too large by 0.17 eV on average (53% of the measured mean), as an offset and not a factor, and the other hybrids' were larger still. In GaN about 0.07 eV of that comes from how the measured ones are defined. Changes within a host were good to 28%, and those over 0.1 eV had the right sign in 96% of pairs. Ten phonon energies were 37% too low, largely as they leave out the ions beyond the cell.", "light": "Missed. All 16 energies were too low, by 0.45 eV on average (17%; DD-r²SCAN's missed by 12% and HISS's by 11%) and by up to 1.3 in ZnO, though changes over 0.2 eV within a host all had the right sign. Ten widths in GaN were within 11% on average, but their order was unreliable.", "cross_sections": "Missed badly. 30 of 44 got a value. The 16 that release under three times their relaxation energy were off by a median factor of 10, and by up to 10⁵. The other 14 were off by a median factor of about 6,000, and by up to 10¹⁰ or more, nearly all too low, as were all 7 at attractive centres.", "barriers": "Missed. The cross-sections' own had a value for only 11, which missed by 0.02 eV on average, or as much as their size. Of the 16 classical barriers on the curves, 8 were under 0.1 eV, and the rest were 0.12 to 2.3 eV. So a high barrier or a small cross-section here doesn't show that the real capture is slow."}, "known_error": "A random sample, of 69 levels of 25 defects, was repeated in HSE06 in a cell about twice as large, at one k-point. In gaps over 2 eV the levels moved by 0.3% of the gap on average, the relaxation energies by 1.5% of their mean and the barriers by 5% of theirs. In narrower gaps those were 1.3%, 7% and 27%, the last mostly in a few cases. Cross-sections typically moved under twofold, but at worst by over 10⁵ (in Ge). By the later, fuller set of those repeats, about one in nine distances between the minima, and one in seven Huang–Rhys factors, moved by 10% or more. Searching 26 crossings in all coordinates changed their barriers by about 20% of their mean, and lowered 5 by over 0.1 eV. In a small cell, VASP's HSE06 repeated 172 sums of the two relaxation energies to 0.3% of their mean in the wider gaps, and to 0.5% in the narrower. In one more it ended in another electronic state, and was 55% higher. A barrier that rests on an extended curve is rough. Searching 61 defects again, with three times the random moves, found a lower state at 7 of their 183 stable charges (4%).", "definitions": "Q is the mass-weighted distance along the straight line from the higher charge's minimum (x = 0) to the lower's (x = 1). A charge's relaxation energy is its energy at the other's structure above its own minimum. Its phonon energy is from the cell's curvature along Q about that minimum, and its Huang–Rhys factor counts the phonons in its relaxation. A barrier on the curves is the least classical energy at which the two states meet, with the carrier at its band's edge. Tunnelling or a crossing off the line can make a real activation energy far lower, and a repulsive centre's field adds to it. Marcus's is (released − λ)²/4λ, for the mean relaxation energy λ, where the two are within twofold. A capture is inverted if it releases more than the final charge's relaxation energy. Light's energies are vertical ones, between the level and that band's edge. They're given where they lie in the gap and both charges keep the carrier on the defect, and don't show that it glows. A width is at half height, for a Gaussian. It takes one vibration along the line for all those in the cell, and so is narrower than they would give wherever soft and stiff ones both take part. A cross-section is for direct capture by many phonons alone, into one final structure, and is the coefficient over √(3kT/m), with the density-of-states mass. It leaves out capture through excited or hydrogen-like states, other vibrations, Auger capture and light, so a real one can be far larger. The carrier is taken to be in its band, though many oxides trap holes by themselves. A host's atom between the sites, with an empty site beside it, has sometimes just swung aside by about 1 Å, with its bonds whole. A small v is a vacancy.", "notes_with_values_in_HSE06_unless_they_name_another_method": ["In this host HSE06 traps a hole with no defect, about 0.11 eV from its band's edge. So a defect binds one only by as much as its level is deeper than that.", "Some of these results are doubtful; see the notes after them."], "band_gap_eV": {"HSE06": 5.72, "DD-r²SCAN": 6.58, "HISS": 6.58, "r²SCAN": 4.59}, "level_above_valence_band_eV": {"HSE06": 4.97, "DD-r²SCAN": 5.5, "HISS": 5.65, "r²SCAN": 4.21}, "distance_between_the_minima_u½Å": {"HSE06": 3.32, "DD-r²SCAN": 3.28, "HISS": 3.34, "r²SCAN": 3.21}, "longest_move_of_an_atom_Å": {"HSE06": 0.15, "DD-r²SCAN": 0.15, "HISS": 0.15, "r²SCAN": 0.14}, "part_of_each_relaxation_energy_from_ions_beyond_the_cell_eV": 0.28, "states": [{"charge": -1, "net_spin_μB": 1, "structure_in_HSE06": "One C lies on a 4-fold site of O, with 4 Hf at 2.09 to 2.17 Å and 1 O at 2.68 Å. A 3-fold site of O is empty, 2.32 Å from the C.", "relaxation_energy_eV": {"HSE06": 0.99, "DD-r²SCAN": 1.01, "HISS": 1.05, "r²SCAN": 0.92}, "phonon_energy_meV": {"HSE06": 23, "DD-r²SCAN": 24, "HISS": 24, "r²SCAN": 23}, "Huang_Rhys_factor": {"HSE06": 34.0, "DD-r²SCAN": 34.0, "HISS": 35.0, "r²SCAN": 31.0}}, {"charge": -2, "net_spin_μB": 0, "structure_in_HSE06": "One C lies on a 4-fold site of O, with 4 Hf at 2.09 to 2.12 Å and 1 O at 2.68 Å. A 3-fold site of O is empty, 2.44 Å from the C.", "relaxation_energy_eV": {"HSE06": 0.9, "DD-r²SCAN": 0.93, "HISS": 0.97, "r²SCAN": 0.81}, "phonon_energy_meV": {"HSE06": 22, "DD-r²SCAN": 23, "HISS": 23, "r²SCAN": 22}, "Huang_Rhys_factor": {"HSE06": 31.0, "DD-r²SCAN": 31.0, "HISS": 33.0, "r²SCAN": 28.0}}], "electron_capture": {"reaction": "C_O–v_O(-1) + e⁻ → C_O–v_O(-2)", "centre": "repulsive", "energy_released_eV": {"HSE06": 0.75, "DD-r²SCAN": 1.08, "HISS": 0.92, "r²SCAN": 0.37}, "barrier_on_the_curves_eV": {"HSE06": 0.01, "DD-r²SCAN": 0.01, "HISS": 0.0, "r²SCAN": 0.07}, "Marcus's_barrier_eV": {"HSE06": 0.01, "DD-r²SCAN": 0.0, "HISS": 0.0, "r²SCAN": 0.07}, "emitted_light_eV": {"DD-r²SCAN": 0.15}, "absorbed_light_that_frees_the_carrier_eV": {"HSE06": 1.74, "DD-r²SCAN": 2.09, "HISS": 1.97, "r²SCAN": 1.29}, "direct_multiphonon_cross_section_at_300_K_cm²": {"HSE06": 5.6e-18, "DD-r²SCAN": 6.5e-18, "HISS": 7.2e-18, "r²SCAN": 5.3e-19}, "its_range_among_the_hybrids_in_decades": 0.1, "in_HSE06": {"coupling_eV_per_u½Å": 0.0051, "coupling_taken_at": "C_O–v_O(-2)", "Sommerfeld_factor_at_300_K": 0.009, "coefficient_at_300_K_cm³_per_s": 5.3e-11, "cross_section_cm²": {"150 K": 1.6e-18, "450 K": 9.1e-18}, "its_activation_energy_near_300_K_eV": 0.04}}, "hole_capture": {"reaction": "C_O–v_O(-2) + h⁺ → C_O–v_O(-1)", "centre": "attractive", "energy_released_eV": {"HSE06": 4.97, "DD-r²SCAN": 5.5, "HISS": 5.65, "r²SCAN": 4.21}, "barrier_rests_on_an_extended_curve_in": "HSE06, DD-r²SCAN, HISS and r²SCAN", "barrier_on_the_curves_eV": {"HSE06": "over 2.5", "DD-r²SCAN": "over 2.5", "HISS": "over 2.5", "r²SCAN": "over 2.5"}, "Marcus's_barrier_eV": {"HSE06": "over 2.5", "DD-r²SCAN": "over 2.5", "HISS": "over 2.5", "r²SCAN": "over 2.5"}, "emitted_light_eV": {"HSE06": 3.98, "DD-r²SCAN": 4.49, "HISS": 4.6, "r²SCAN": 3.29}, "its_width_at_0_K_eV": {"HSE06": 0.47, "DD-r²SCAN": 0.48, "HISS": 0.49, "r²SCAN": 0.46}, "absorbed_light_that_frees_the_carrier_eV": {"DD-r²SCAN": 6.43}, "doubts_on_the_cross_section": "In HSE06 the capture releases over three times its relaxation energy, where one vibration gives far too little, and other routes usually take over. The coupling along the line is very weak, as it is where symmetry forbids it, so other vibrations, or a band just past the edge, may carry the capture. An attractive centre often captures much faster through its hydrogen-like states.", "direct_multiphonon_cross_section_at_300_K_cm²": {"HSE06": "under 1e-24", "DD-r²SCAN": "under 1e-24", "HISS": "under 1e-24", "r²SCAN": "under 1e-24"}, "in_HSE06": {"coupling_eV_per_u½Å": 0.0015, "coupling_taken_at": "C_O–v_O(-1)", "Sommerfeld_factor_at_300_K": 30.0}}, "agreement_between_methods": {"the_level_lies": {"in the gap's upper half": "HSE06, DD-r²SCAN, HISS and r²SCAN"}, "the_lower_barrier_on_the_curves_is": {"the electron's": "HSE06, DD-r²SCAN, HISS and r²SCAN"}, "the_electron's_capture_is": {"not inverted": "HSE06, HISS and r²SCAN", "inverted": "DD-r²SCAN"}, "the_hole's_capture_is": {"inverted": "HSE06, DD-r²SCAN, HISS and r²SCAN"}, "range_of_λ_among_the_hybrids_as_percent_of_its_mean": 7}, "atoms_in_HSE06": {"orbital_that_takes_the_carrier": "By Löwdin's projections at x = 0.5 and one k-point, which can make like atoms differ, it has 32% on Hf3 (mostly d), 22% on Hf2 (mostly d) and 21% on Hf1 (mostly d), and 3% on the half of the atoms that is furthest from the defect.", "bonds_and_near_distances_that_change_most_Å_from_-1_to_-2": ["Hf2–Hf3 4.089 → 3.829", "Hf1–Hf2 3.543 → 3.324", "Hf1–Hf3 3.430 → 3.267", "Hf2–O9 2.171 → 2.317", "O11–Hf3 2.209 → 2.321", "O10–Hf3 2.107 → 2.204", "O7–Hf1 2.223 → 2.295", "Hf1–O8 2.133 → 2.201", "Hf5–C1 2.165 → 2.116"], "shortest_distances_between_a_vacancy's_neighbours_Å": ["Hf–Hf 3.43 → 3.27 (3.31 in the perfect crystal)", "Hf–Hf 3.54 → 3.32 (3.41 in the perfect crystal)", "Hf–Hf 4.09 → 3.83 (3.91 in the perfect crystal)"], "columns": "atom | place at x = 0, in Å from the defect's middle | move to x = 1, in Å | moments at x = 0 and 1, in μB | Bader charges likewise", "nearest_atoms": ["C1 | 1.06 0.23 0.42 | 0.12 0.01 0.04 | 0.04 0.00 | -2.07 -2.04", "Hf1 | -0.29 -0.89 1.55 | -0.01 0.04 -0.08 | 0.18 0.00 | 2.48 2.33", "Hf2 | 0.20 1.35 -1.16 | -0.07 -0.11 0.07 | 0.17 0.00 | 2.51 2.32", "Hf3 | -2.84 -1.35 -0.69 | 0.11 0.07 0.02 | 0.33 0.00 | 2.38 2.11", "Hf4 | 2.23 -1.22 -0.65 | 0.02 0.00 0.00 | 0.01 0.00 | 2.66 2.64", "Hf5 | 1.84 1.66 1.84 | 0.01 0.00 0.02 | 0.02 0.00 | 2.64 2.62", "O1 | -2.04 -1.96 1.12 | 0.00 -0.01 0.03 | 0.03 0.00 | -1.40 -1.38", "O2 | -0.69 0.51 -2.91 | 0.01 0.04 -0.06 | 0.02 0.00 | -1.39 -1.38", "O3 | 0.76 2.89 0.24 | -0.03 -0.02 0.01 | 0.00 0.00 | -1.40 -1.41", "O4 | 1.73 0.18 -2.23 | -0.03 -0.02 0.01 | 0.00 0.00 | -1.41 -1.41", "O5 | -1.57 -2.75 -1.43 | -0.01 -0.03 0.01 | 0.01 0.00 | -1.37 -1.38", "O6 | -1.64 2.31 -1.35 | 0.00 0.04 -0.03 | 0.02 0.00 | -1.38 -1.38", "O7 | 0.80 0.16 3.18 | 0.01 0.02 0.01 | 0.00 0.00 | -1.40 -1.40", "O8 | 0.37 -2.37 2.93 | -0.01 0.01 -0.01 | 0.00 0.00 | -1.41 -1.41", "O9 | 1.23 2.84 -2.35 | -0.01 0.00 0.00 | 0.01 0.00 | -1.41 -1.41", "O10 | -4.37 -2.43 0.28 | 0.01 0.01 0.01 | 0.01 0.00 | -1.40 -1.41", "O11 | -3.92 -2.37 -2.33 | 0.01 0.01 -0.02 | 0.01 0.00 | -1.41 -1.41"]}, "curves_in_HSE06": {"columns": "x | Q in u½Å | the cell's energy in eV above its own minimum, of C_O–v_O(-1) | of C_O–v_O(-2). Brackets mark a point that the curve leaves out, as one charge's electrons are changing their state there or before it, and a dash one that wasn't obtained.", "points": ["-1.91 | -6.36 | 2.337 | –", "-1.39 | -4.62 | 1.392 | (2.616)", "-0.91 | -3.03 | 0.602 | (1.933)", "-0.44 | -1.47 | 0.141 | 1.220", "0.00 | 0.00 | 0.000 | 0.618", "0.25 | 0.83 | 0.044 | 0.355", "0.50 | 1.66 | 0.177 | 0.161", "0.75 | 2.49 | 0.398 | 0.041", "1.00 | 3.32 | 0.707 | 0.000", "1.46 | 4.87 | 1.515 | 0.147", "1.93 | 6.42 | 2.643 | 0.611", "2.39 | 7.96 | 4.082 | 1.412", "2.87 | 9.53 | (5.769) | 2.614"]}, "host_crystal": {"primitive_cell_Å": ["5.1136 0.0000 -0.0068", "0.0000 5.1816 0.0000", "-0.8647 0.0000 5.2237"], "supercell_matrix": [[-1, 2, -1], [1, 2, 1], [2, -1, -1]], "nearest_image_Å": 12.4, "means_over_directions_in_r²SCAN": {"optical_permittivity": 4.55, "static_permittivity": 17.6, "mean_longitudinal_optical_phonon_meV": 83}, "masses_of_one_band_and_valley_in_HSE06": {"electron": {"density_of_states": 1.6, "harmonic_mean": 1.3}, "hole": {"density_of_states": 3.1, "harmonic_mean": 2.7}}}, "notes_on_the_results": {"notes_with_values_in_HSE06_unless_they_name_another_method": ["This C_O–v_O(-2) lies 0.12 eV above the lowest that was found at that charge, which lies on site 1 of O's 2 kinds (4 Hf at a mean 2.20 Å in the crystal) and site 1 of O's 2 kinds (4 Hf at a mean 2.20 Å in the crystal). The level between the two charges' lowest states, which needs a change of site, is at 4.85 eV from the valence band's edge."]}, "run_times": ["HSE06 relaxation and search for lower electronic states in our DFT code, 4 runs (143 atoms): 29 to 33 s each on one H100.", "HSE06 in our DFT code: both charges' relaxations, the points of both curves, and the searches for lower electronic states (143 atoms): 235 s on one H100.", "HSE06 relaxation of the perfect supercell, and band edges in the primitive cell, in our DFT code (144 atoms): 19 s on one H200.", "HSE06 electron–phonon couplings with the band edges in our DFT code (143 atoms): 172 s on one H100.", "DD-r²SCAN in our DFT code: both charges' relaxations, the points of both curves, and the searches for lower electronic states (143 atoms): 297 s on one H100.", "DD-r²SCAN relaxation of the perfect supercell, and band edges in the primitive cell, in our DFT code (144 atoms): 17 s on one H200.", "HISS in our DFT code: both charges' relaxations, the points of both curves, and the searches for lower electronic states (143 atoms): 298 s on one H100.", "HISS relaxation of the perfect supercell, and band edges in the primitive cell, in our DFT code (144 atoms): 49 s on one H200.", "r²SCAN in our DFT code: both charges' relaxations, the points of both curves, and the searches for lower electronic states (143 atoms): 1,570 s on 32 vCPUs (AMD EPYC 9755).", "r²SCAN relaxation of the perfect supercell, and band edges in the primitive cell, in our DFT code (144 atoms): 20 s on 32 vCPUs (AMD EPYC)."]}